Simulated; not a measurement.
{"formula": "NaF", "space_group": "Fm-3m", "property": "the optical frequencies, with the atoms that move in each", "method": {"name": "lattice dynamics at Γ, starting from the crystal as relaxed in optB86b-vdW", "program": "VASP 6.6.1", "run_in": "optB86b-vdW", "as_run": ["VASP calculated the vibrations at Γ from displacements in optB86b-vdW, for the relaxed crystal."], "in_general": "The harmonic frequencies at the zone centre of the primitive cell are calculated in the ground state's own method and magnetic order, for a metal or an insulator. They leave out the longitudinal shift, anharmonicity and the rest of the zone, so they can't show that a crystal is stable. Against 15 or more crystals' measurements, r²SCAN's and HSE06's highest frequency was typically 2 or 3% off, more if soft. Our DFT code gives the force constants, or VASP the forces on displaced atoms, from which our own scripts take them. The scripts impose the crystal's symmetry and the acoustic sum rule, and find the modes."}, "notes": ["VASP calculated the vibrations at Γ from displacements in optB86b-vdW, for the relaxed crystal."], "values": {"lowest_optical_vibration_at_Γ_in_cm⁻¹": 248, "highest_vibration_at_Γ_without_the_longitudinal_shift_in_cm⁻¹": 248}, "structure": {"cell": {"a": 4.65}, "sites": [["Na", "4a", 0, 0, 0], ["F", "4b", 0.5, 0.5, 0.5]], "relaxed_in": "optB86b-vdW", "starting_structure": "a measured one from the Crystallography Open Database"}, "notes_on_the_results": {"notes": ["Optical vibrations at Γ in cm⁻¹: 248 (×3). Its kinetic energy is 55% F and 45% Na. In a polar crystal these are the transverse frequencies.", "Each element's frequency in cm⁻¹, if one of its atoms moved in every primitive cell, all in step, with the other atoms held, as a root mean square over sites and directions: Na 167 and F 184. That leaves out the forces between an atom and its own copies, the nearest 3.3 Å away, so an atom that moved alone could be far faster. The root mean square of all the frequencies at Γ, with the three acoustic ones as zero, is 176 cm⁻¹."]}, "run_times": {"this_calculation": ["VASP, optB86b-vdW forces in one displaced cell for Γ phonons, 2 runs (2 atoms, 7×7×7 k-mesh): 12 to 14 s each on 16 vCPUs (AMD EPYC)."]}}